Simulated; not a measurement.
{"formula": "MgSn(BO3)2", "space_group": "R-3", "property": "point defect", "of": {"defect": "Be on B's site"}, "method": {"name": "HSE06 supercell at one k-point, with the atoms held where r²SCAN left them after a search in PBEsol, and corrected for its size", "program": "VASP 6.6.1, with our DFT code for the band gap and the permittivities, and pydefect 0.10.1 for the correction", "known_error": "Only two deep acceptors' levels were checked, which were 0.06 and 0.13 eV deeper than measured; it binds localised holes less deeply than our study in r²SCAN, by up to 2 eV in the widest gaps."}, "notes": ["Charges from +3 to −1 were calculated, in a supercell of 110 atoms whose images lie 10.3 Å apart. There, at one mean-value k-point, away from Γ, VASP relaxed 20 defect structures with PBEsol, and then, with r²SCAN, the best at each charge that the defect held. A relaxation stops, often at its first step in the second functional, once it is predicted to gain under 4 meV more in the first or 8 meV in the second, and that gain is counted. One that runs out of steps may have up to 50 meV left. The size correction (after Kumagai and Oba) uses a static permittivity of 7.4 to 8.4 by axis.", "Only the nearest neighbours are listed, so longer bonds may be left out.", "The remaining notes are on the crystal's structure and ground state.", "The gap in r²SCAN is typically 20 to 30% too narrow, by our tests."], "caution": "Some of these results are doubtful; see the notes after them.", "structure": {"cell": {"a": 4.715, "c": 14.937}, "sites": [["Mg", "3a", 0, 0, 0], ["Sn", "3b", 0, 0, 0.5], ["B", "6c", 0, 0, 0.248], ["O", "18f", 0.0024, 0.2932, 0.2485]], "relaxed_in": "r²SCAN", "starting_structure": "a calculated one from the Materials Project"}, "values": {"host_band_gap_eV": 5.84, "stable_charges": null, "transition_levels": [{"charges": "+2/0", "above_valence_band_eV": null, "below_conduction_band_eV": null}, {"charges": "0/-1", "above_valence_band_eV": 1.28, "below_conduction_band_eV": 4.56}]}, "ground_state": {"method": "r²SCAN", "program": "our DFT code", "energy_above_hull_meV_per_atom": 0, "magnetic_order": "none"}, "notes_on_the_results": {"notes": ["VASP then ran HSE06 on five of the defect's structures and on the perfect cell, with the atoms held. Those are the states that were stable in r²SCAN or might become so, and the hybrid hasn't tested any other charge. The valence-band top is the perfect cell's highest level, moved by r²SCAN's step from its k-point to the true top, and the gap of 5.8 eV is HSE06's by our DFT code. These values leave out spin–orbit coupling, which hardly changes the ground state's gap.", "The study in r²SCAN has these doubts. The closed shell at a charge of +1 came out unstable beside a stable open one, from whose structure it wasn't started. So a lower form or spin of it may have been missed, and its energy and levels aren't settled. By this method a hole also traps itself in the perfect crystal, by 0.70 eV, so no more than the rest of its depth binds it to the defect. The hybrid ran only on its structures, so a level beside a charge of +1 isn't settled here either.", "As the Fermi level rises through the gap, the defect's charge seems to go from +2 to 0, then −1. (+2/0) isn't settled, and came out 0.91 eV above the valence-band top and 4.94 eV below the conduction-band bottom. It takes more than one electron at once (negative U), and there the charge +1 lies 0.24 eV higher. (0/−1) lies 1.28 eV above the valence-band top and 4.56 eV below the conduction-band bottom.", "Counting from the valence-band top, the study from r²SCAN's energies, in the same gap, has (+2/0) unsettled at 0.53 eV; (0/−1) at 2.00 eV. That study's energy at a charge of 0 isn't plain r²SCAN's, whose self-interaction tends to spread a carrier. The trapped hole's energy is taken from its orbital, as calculated in the same structure without that carrier. Not all of that study's levels are settled.", "At a charge of −1, it has 3 O at 1.52 Å, where B had 3 O at 1.38 Å. At a charge of 0, with one unpaired electron and 77% of the atoms' spin on one O, it has 3 O at 1.48 to 1.60 Å, where B had 3 O at 1.38 Å. At a charge of +2, with one unpaired electron and 79% of the atoms' spin on two O, it has 4 O at 1.52 to 1.68 Å, where B had 3 O at 1.38 Å (of which 1 O is now 2.32 Å away), and lies 1.4 Å off the site, and one O atom has moved 1.2 Å off its site, and two O have formed a bond of 1.36 Å.", "At a charge of +2, HSE06 leaves a force of 1.6 eV/Å, net of any in the perfect cell, on an atom, so that state might gain up to some tenths of an eV by relaxing. With self-interaction taken out, the study in r²SCAN traps a hole 2.00 eV from the valence-band top, at a charge of 0. Methods can differ by half an eV or more on such a carrier, even on one structure.", "HSE06 often makes so wide a gap too narrow, by a few tenths of an eV or, in the widest, by over 2 eV, so levels may lie further from one edge or both than is given, and one just inside the true gap may be missed."]}, "run_times": {"this_property": ["Our DFT code, r²SCAN single point (10 atoms, 100 k-points): 6 s on 4 vCPUs (AMD EPYC).", "Our DFT code, HSE06 single point with band energies (10 atoms, 4×4×4 k-mesh, bands at 1 k-point): 15 s on 16 vCPUs (AMD EPYC).", "Our DFT code, r²SCAN single point with band energies (10 atoms, 200 k-points, bands at 4 k-points): 8 s on 4 vCPUs (AMD EPYC).", "Our DFT code, r²SCAN DFPT Γ-point phonons, permittivity and Born charges with their ground state (10 atoms, 100 k-points, further k-points of its own for the field's response): 16 s on 16 vCPUs (AMD EPYC).", "pydefect, finite-size charge corrections, 31 runs: 2 to 12 s each on 4 vCPUs, summing to 1.7 min.", "Its runs, timed or not, include those on the perfect crystal, and the semilocal search for the defect's structures."]}}